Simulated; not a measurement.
{"formula": "Nb14VPt", "space_group": "P4/mmm", "property": "electric field gradients and quadrupole couplings", "method": {"name": "r²SCAN", "program": "dft", "known_error": "These runs use the DFT code's usual PAW data, as the ground state did."}, "notes": ["The gradients are for atoms at rest. Vzz is the tensor's principal value of largest size. A coupling is the size of eQVzz/h, for the isotope's tabulated quadrupole moment Q (Stone, IAEA, INDC(NDS)-0833, 2021). A site's number counts its element's sites in the structure's order.", "Spin–orbit coupling is left out, which can move the gradients at and beside Pt. In our tests it moved some heavy elements' by next to nothing, and Bi's in Bi₂Se₃ by over half.", "We haven't compared a gradient at Pt with measurement, so the known error doesn't cover it.", "The gradients are those of the magnetic state, whose order, uneven filling of the orbitals or slight distortion can give a site a gradient or an asymmetry that the structure's symmetry forbids. Where it makes a site's atoms differ, the largest is given. An NQR line leaves out the hyperfine field of that order, which would split it.", "The remaining notes are on the crystal's structure and ground state.", "r²SCAN can give a metal moments that are too large, or that the real one lacks, and can choose the wrong order."], "caution": "Some of these results are doubtful; see the notes after them.", "structure": {"cell": {"a": 6.542, "c": 6.545}, "sites": [["Nb", "1a", 0, 0, 0], ["Nb", "1c", 0.5, 0.5, 0], ["Nb", "2e", 0, 0.5, 0.5], ["Nb", "2f", 0, 0.5, 0], ["Nb", "8r", 0.248, 0.248, 0.2514], ["V", "1b", 0, 0, 0.5], ["Pt", "1d", 0.5, 0.5, 0.5]], "relaxed_in": "r²SCAN", "starting_structure": "a calculated one from the Alexandria database"}, "values": {"sites": {"Nb1": {"Vzz_1e21_V_per_m2": null}, "Nb2": {"Vzz_1e21_V_per_m2": 10.0, "asymmetry": 0.0, "isotope": "93Nb", "quadrupole_coupling_size_MHz": 77.7, "highest_NQR_line_MHz": 12.9}, "Nb3": {"Vzz_1e21_V_per_m2": 10.6, "asymmetry": 0.1, "isotope": "93Nb", "quadrupole_coupling_size_MHz": 82.3, "highest_NQR_line_MHz": 13.7}, "Nb4": {"Vzz_1e21_V_per_m2": 1.77, "asymmetry": 0.02, "isotope": "93Nb", "quadrupole_coupling_size_MHz": 13.7, "highest_NQR_line_MHz": 2.29}, "Nb5": {"Vzz_1e21_V_per_m2": -1.6, "asymmetry": 0.31, "isotope": "93Nb", "quadrupole_coupling_size_MHz": 12.4, "highest_NQR_line_MHz": 2.04}, "V": {"Vzz_1e21_V_per_m2": null}, "Pt": {"Vzz_1e21_V_per_m2": 2.4, "asymmetry": 0.0, "Vzz_axis": "along c"}}}, "ground_state": {"method": "r²SCAN", "program": "dft", "energy_above_hull_meV_per_atom": 9, "magnetic_order": "antiferromagnetic"}, "notes_on_the_results": {"notes": ["In 10²¹ V/m², Vzz comes out as +0.36 (asymmetry 0.00) at Nb1 and +0.21 (asymmetry 0.00) at V. That isn't given as a value, since it changes much with the k-points.", "At Pt, a coarser mesh of k-points changes the gradient by 12%.", "By Löwdin's projections in the DFT code, Pt's d orbitals hold 8.76 electrons, and dxy + dx²−y² − (dxz + dyz)/2 − dz² is 0.00, with z along the axis of Vzz. These counts move charge from anions to cations, so they compare only between sites with like neighbours, and to about 0.03 electron. A positive imbalance makes Vzz more positive, but uneven p orbitals, which aren't counted, often outweigh it.", "The gradient at Pt is what is left of large parts that cancel.", "At Nb2, Nb3, Nb4 and Nb5, a coarser mesh of k-points may change the gradient by up to a quarter, or by 0.04 × 10²¹ V/m² where it is small."]}, "run_times": {"this_property": ["r²SCAN single point with electric field gradients (32 atoms, 200 k-points, spin-polarised): 11 min on 16 vCPUs (Intel Xeon).", "r²SCAN single point with electric field gradients on a coarser k-mesh as a check (32 atoms, 5×5×5 k-mesh, spin-polarised): 2.8 min on 16 vCPUs (Intel Xeon).", "r²SCAN single point (32 atoms, 7×7×7 k-mesh, spin-polarised): 2.1 min on 16 vCPUs (AMD EPYC).", "Together these used 4.2 vCPU-hours."]}}